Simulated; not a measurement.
{"title": "Ligand swap with a co-reactant, on α-cristobalite SiO₂(101) with 4.9 single silanols per nm²: first TaF₅ monomer binds at O–H and loses F as HF; and in this step ZnEt₂ swaps Et for the grafted group's F", "sort": "ligand swap with a co-reactant", "process": "Steps of this sort occur in a co-reactant's half-cycle of atomic layer deposition. These molecules and this surface are one of many combinations that were calculated for comparison, and need not be a working process.", "equation": "O–TaF₄* + ZnEt₂ → O–TaEtF₃* + ZnEtF", "notation": "A star marks what is bound to the surface. The atoms before a grafted atom count the surface's hydrogens that its ligands have taken, and it may be bonded to more. Et is ethyl.", "surface": "α-cristobalite SiO₂(101) with 4.9 single silanols per nm², carrying the product of O–H* + TaF₅ → O–TaF₄* + HF. Its Ta atom is bonded to one O and one OH of the face's own", "molecules": ["TaF₅, tantalum pentafluoride", "ZnEt₂, diethylzinc (DEZ)"], "series": [{"series": "on α-cristobalite SiO₂(101) with 4.9 single silanols per nm²: first TaL₅ binds at O–H and loses L as HL; and in this step ZnEt₂ swaps Et for the grafted group's L", "what_changes": "the ligand L", "here": "F"}, {"series": "on α-cristobalite SiO₂(101) with 4.9 single silanols per nm²: first TaF₅ monomer binds at O–H and loses F as HF; and in this step a molecule swaps Et for the grafted group's F", "what_changes": "the molecule", "here": "ZnEt₂"}], "method": {"slab": "The slab was cut from the bulk crystal, with two sheets of tetrahedra. Its lowest layers are held at the bulk's places, and their cut bonds are capped with H. Its top was annealed with the learned potential PET-MAD-S 1.6, and r²SCAN+rVV10 then chose among several forms. The cell has r²SCAN+rVV10's own lattice constants. For this record DFT relaxed all but the 40 held atoms of the slab's 116 (TaSi₃₂H₁₅O₆₄F₄), in a periodic cell of 12.86 by 12.86 Å at 99° (1.63 nm²) that is 27.5 Å high. Any DFT that went into making the slab beforehand, as for its lattice constants, was done in our DFT code, another plane-wave PAW code.", "dft": "Plane-wave PAW DFT in VASP 6.6.1, with a cutoff of 500 eV, the Γ point alone, Gaussian smearing of 0.01 eV and a dipole correction. Each gas is one molecule in a box, at the same cutoff. The PAW datasets are VASP's C_GW_new, F_GW_new, H_GW, O_GW_new, Si, Ta_sv_GW and Zn_GW, whose projectors are applied in real space on slabs. Structures were converged on r²SCAN+rVV10's own forces, to 0.03 eV/Å unless a doubt says otherwise, by our optimiser, in which a learned potential only chooses the next point. Each energy is then a single point from a fresh start, with its total moment held at a whole number. Where a closed shell on a slab had orbitals that polarise easily, or a narrow gap, a start with opposed moments was tried too, and a triplet if that won, if the gap was narrow or, in r²SCAN+rVV10, if one atom had filled and empty levels close together. A molecule with a small gap was tried at other total moments. Other methods began from r²SCAN+rVV10's moments, and on a slab kept an open shell's total. The lowest state is given, and that search can miss a lower one. The values in HSE06-D3(BJ), rev-vdW-DF2 and RPBE are such single points on r²SCAN+rVV10's structures, and not those methods' own minima or saddles. RPBE has no dispersion term, so can put a state that dispersion binds, as it does a large adsorbed molecule, far too high. Short launches in RPBE start each run, seed its spins, and print the charges of r²SCAN+rVV10's orbitals, which they then hold still. Their energies and forces, of which VASP can warn, aren't used.", "search": "Paths were searched with the potential PET-MAD (PET-MAD-S 1.6, learned from r²SCAN without spin), with D3(BJ) added. From 4 choices of reacting atoms it relaxed 288 poses with the bonds half made, tried to climb from 33 of them to saddles, and drove the bonds from 20 other starts, and found 48 paths, repeats included. A second learned potential made 183 further searches for saddles and relaxed 200 poses of the adsorbed gas. 6 of the lowest paths were then tried in DFT. The record gives one that runs downhill from the gas if there is one, and otherwise the lowest, preferring those without side reactions. Each saddle has a negative curvature in DFT, and was followed down on both sides. A lower path, or another reaction altogether, may exist. Any barrier between the gas and the path's start wasn't searched for in DFT.", "clusters": "A value “on a cluster” is the slab's in HSE06-D3(BJ), plus the named method's less HSE06-D3(BJ)'s on C4H19F4O3Si2TaZn, which is cut from each structure around the reacting atoms, with H on its 7 cut bonds. A gas is its own cluster. Those runs are PySCF's, all-electron and scalar-relativistic (X2C), with density fitting and no counterpoise correction. The functionals are in x2c-TZVPPall with added diffuse functions, and the VV10 and rVV10 terms are evaluated on densities that were converged without them. Whatever the cluster leaves out, such as most of a molecule's binding by dispersion, stays the hybrid's. As a test of the cut, the change from r²SCAN+rVV10 to HSE06-D3(BJ) in the barrier differs by 0.05 eV between cluster and slab, or 12% of that value. In six other cases, ωB97M-V's values on a cluster lay a mean 0.07 eV (6%) from its values on the whole slab in our DFT code, mostly binding more, and 0.19 eV (25%) for one adsorption.", "zero_point_terms": "They are harmonic, from the vibrations of 19 atoms at and around the reacting bonds, with all the others held. Each is for r²SCAN+rVV10's own states, and needn't suit a method whose value is between others. None is given for a value whose free molecule isn't wholly among those atoms. DFT's are from central differences of 0.03 Å, which soften the turning of an X–H, so that a free H₂'s or HF's reads up to about 200i cm⁻¹. "}, "known_errors": ["This sort of step hasn't been checked against measurements. Where 17 of our saddles' energies from the gas were set against experiments, mostly for small molecules on silicon and metals, r²SCAN+rVV10 was off by 0.38 eV on average (70% of their mean size), and too low in 16. On the same structures the error was 0.30 eV (55%) in rev-vdW-DF2, 0.28 eV (51%) in RPBE. These checks, and any counts of repeated searches, are from calculations in our DFT code, another code. On our DFT code's structures for 81 cases, VASP's barriers and energies differed from that code's by a mean 0.016 eV in r²SCAN+rVV10 (1.4% of their mean size), by 0.009 eV or less in HSE06-D3(BJ) and RPBE (under 1%), and by 0.031 eV in rev-vdW-DF2 (3%). In the 38 quickest of 64 cases that were repeated whole, r²SCAN+rVV10's values differed by a median 0.013 eV (1%). But three of those searches ended with another path or site, and had values up to fourfold, or 1.5 eV, apart.", "In 97 random steps of this kind, searched with one potential, a second search with twice the tries found a path more than 0.1 eV lower, or one with no barrier, in 16, where barriers averaged 0.9 eV. Three slower ones hadn't ended, and neither search can find a mechanism that wasn't among its routes.", "In our DFT code, a finer k-mesh moved barriers and reaction energies by under 0.01 eV on average (under 1%), and by 0.17 eV at most.", "Energies are electronic ones, extrapolated to no smearing, with no zero-point, thermal or entropy terms and no spin–orbit coupling. They hold for this slab and coverage, and the slab's size wasn't varied for this case."], "reacting_bonds": {"site_and_mechanism": "through a ring of four atoms", "bonds_to_form": ["Ta112–C119", "Zn117–F113"], "bonds_to_break": ["C119–Zn117"], "bonds_free_to_break_or_stay": ["Ta112–F113"]}, "outcome": "One saddle was found on the path. The path's largest rise is from the adsorbed complex to the products apart.", "values": [{"quantity": "barrier", "definition": "The energy of the saddle less that of the adsorbed complex. The path itself starts 0.20 eV above the latter, and no barrier between those two was calculated.", "eV": {"r²SCAN+rVV10": 0.41, "HSE06-D3(BJ)": 0.4, "rev-vdW-DF2": 0.5, "RPBE": 0.5, "ωB97M-V on a cluster": 0.42}, "agreement": "The slab's 3 methods with dispersion span 0.10 eV, or 24% of r²SCAN+rVV10's value.", "zero_point_term_to_add_eV": {"r²SCAN+rVV10": -0.05}}, {"quantity": "saddle's energy from the gas", "definition": "The energy of the saddle less that of the reactants apart. It's negative where the saddle lies below the gas's level.", "eV": {"r²SCAN+rVV10": -0.24, "HSE06-D3(BJ)": -0.27, "rev-vdW-DF2": -0.03, "RPBE": 0.92, "ωB97M-V on a cluster": -0.26}, "agreement": "The slab's 3 methods with dispersion agree on the sign, and span 0.24 eV, or 100% of r²SCAN+rVV10's value. RPBE, without dispersion, has the opposite sign to r²SCAN+rVV10."}, {"quantity": "reverse barrier", "definition": "The energy of the saddle less that of the path's end.", "eV": {"r²SCAN+rVV10": 0.2, "HSE06-D3(BJ)": 0.2, "rev-vdW-DF2": 0.18, "RPBE": 0.13, "ωB97M-V on a cluster": 0.24}, "agreement": "The slab's 3 methods with dispersion span 0.02 eV, or 10% of r²SCAN+rVV10's value.", "zero_point_term_to_add_eV": {"r²SCAN+rVV10": -0.01}}, {"quantity": "largest rise", "definition": "Each method's own largest rise from one state to a later one, between the reactants and the products, among the states that it calculated. In r²SCAN+rVV10 it's from the adsorbed complex to the products apart.", "eV": {"r²SCAN+rVV10": 1.3, "HSE06-D3(BJ)": 1.24, "rev-vdW-DF2": 1.14, "RPBE": 0.92, "ωB97M-V on a cluster": 1.25}, "agreement": "The slab's 3 methods with dispersion span 0.16 eV, or 12% of r²SCAN+rVV10's value."}, {"quantity": "adsorption energy", "definition": "The energy of the adsorbed complex less that of the reactants apart. It's negative where the gas binds, before it reacts. Only places near the reacting sites were searched.", "eV": {"r²SCAN+rVV10": -0.65, "HSE06-D3(BJ)": -0.68, "rev-vdW-DF2": -0.53, "RPBE": 0.42, "ωB97M-V on a cluster": -0.67}, "agreement": "The slab's 3 methods with dispersion agree on the sign, and span 0.15 eV, or 23% of r²SCAN+rVV10's value. RPBE, without dispersion, has the opposite sign to r²SCAN+rVV10."}, {"quantity": "reaction energy", "definition": "The energy of the products apart less that of the reactants apart. It's negative where the step releases energy. The surface after was relaxed from this path's end, and may not be in its lowest form.", "eV": {"r²SCAN+rVV10": 0.65, "HSE06-D3(BJ)": 0.57, "rev-vdW-DF2": 0.61, "RPBE": 0.66, "ωB97M-V on a cluster": 0.58}, "agreement": "The slab's 3 methods with dispersion agree on the sign, and span 0.08 eV, or 12% of r²SCAN+rVV10's value. RPBE, without dispersion, has the same sign as r²SCAN+rVV10."}, {"quantity": "reaction energy before anything leaves", "definition": "The energy of the path's end less that of the reactants apart.", "eV": {"r²SCAN+rVV10": -0.44, "HSE06-D3(BJ)": -0.47, "rev-vdW-DF2": -0.21, "RPBE": 0.79, "ωB97M-V on a cluster": -0.5}, "agreement": "The slab's 3 methods with dispersion agree on the sign, and span 0.26 eV, or 59% of r²SCAN+rVV10's value. RPBE, without dispersion, has the opposite sign to r²SCAN+rVV10."}, {"quantity": "desorption energy of what leaves", "definition": "The energy of the products apart less that of the path's end. It includes the surface's relaxation afterwards, and no barrier to it was searched for.", "eV": {"r²SCAN+rVV10": 1.09, "HSE06-D3(BJ)": 1.04, "rev-vdW-DF2": 0.83, "RPBE": -0.13, "ωB97M-V on a cluster": 1.08}, "agreement": "The slab's 3 methods with dispersion agree on the sign, and span 0.26 eV, or 24% of r²SCAN+rVV10's value. RPBE, without dispersion, has the opposite sign to r²SCAN+rVV10."}], "rate_constants": {"about": "log₁₀ of rates in s⁻¹ over one saddle at one site, by harmonic transition-state theory. Each takes its method's energies, and r²SCAN+rVV10's quantum vibrations of the atoms that the zero-point terms cover, with those under 50 cm⁻¹ raised to that. The spread is that of the methods with dispersion. It isn't the whole error, since tunnelling, other paths, anharmonic motion and the other atoms' entropy are left out. None is given where a barrier is too low for the theory, or from a molecule that the method binds by under 3kT. They haven't been checked against measurements, and aren't rates of growth or etching.", "tables": [{"of": "From the adsorbed complex over the saddle. The molecule can desorb instead, so this doesn't rank gases by how readily they react. The products lie above this saddle, so the whole step can be far slower.", "rates": [{"celsius": 100, "log10_per_second": {"r²SCAN+rVV10": 7.7, "HSE06-D3(BJ)": 7.8, "rev-vdW-DF2": 6.5, "RPBE": null, "ωB97M-V on a cluster": 7.6}, "spread_in_decades": 1.3}, {"celsius": 200, "log10_per_second": {"r²SCAN+rVV10": 8.8, "HSE06-D3(BJ)": 8.9, "rev-vdW-DF2": 7.9, "RPBE": null, "ωB97M-V on a cluster": 8.7}, "spread_in_decades": 1.0}, {"celsius": 300, "log10_per_second": {"r²SCAN+rVV10": 9.5, "HSE06-D3(BJ)": 9.6, "rev-vdW-DF2": 8.8, "RPBE": null, "ωB97M-V on a cluster": 9.5}, "spread_in_decades": 0.8}, {"celsius": 400, "log10_per_second": {"r²SCAN+rVV10": 10.0, "HSE06-D3(BJ)": 10.1, "rev-vdW-DF2": 9.4, "RPBE": null, "ωB97M-V on a cluster": 10.0}, "spread_in_decades": 0.7}]}, {"of": "Backwards from the path's end over the saddle. The molecule can desorb instead, so this doesn't rank gases by how readily they react.", "rates": [{"celsius": 100, "log10_per_second": {"r²SCAN+rVV10": 9.9, "HSE06-D3(BJ)": 10.0, "rev-vdW-DF2": 10.2, "RPBE": null, "ωB97M-V on a cluster": 9.4}, "spread_in_decades": 0.8}, {"celsius": 200, "log10_per_second": {"r²SCAN+rVV10": 10.5, "HSE06-D3(BJ)": 10.5, "rev-vdW-DF2": 10.7, "RPBE": null, "ωB97M-V on a cluster": 10.1}, "spread_in_decades": 0.6}, {"celsius": 300, "log10_per_second": {"r²SCAN+rVV10": 10.8, "HSE06-D3(BJ)": 10.9, "rev-vdW-DF2": 11.0, "RPBE": null, "ωB97M-V on a cluster": 10.5}, "spread_in_decades": 0.5}, {"celsius": 400, "log10_per_second": {"r²SCAN+rVV10": 11.1, "HSE06-D3(BJ)": 11.1, "rev-vdW-DF2": 11.2, "RPBE": null, "ωB97M-V on a cluster": 10.8}, "spread_in_decades": 0.4}]}]}, "notes": ["A separate search over sites and conformers found no product of this equation alone that lies more than 0.05 eV below this path's.", "HSE06-D3(BJ)'s exact exchange is on VASP's coarser grid (PRECFOCK = Fast). "], "states": {"about": "All of these are r²SCAN+rVV10's, unless a key names another method. An atom's number is its place in the cell, and a bonded neighbour is any atom within about 1.3 times the sum of the covalent radii, which at a saddle can be a mere contact. Energies count from the surface before the step, with any arriving gas far away. An imaginary wavenumber is from DFT's curvature along a direction that the optimiser's model gave, so its size is roughly a lower limit. Stiff vibrations are the harmonic ones above 1300 cm⁻¹, of the atoms around the reacting bonds alone. A slab's gap and edges are those of the whole thin slab at its k-points, surface states and underside included, so they aren't the material's own. Where a molecule has no bound empty level, its LUMO is a state of its box. The dipole is the whole cell's, and is positive where its positive end is on top. Bader's charges are from VASP's smooth valence density, in basins that critic2 found, and in tests lay up to 0.23 e from those of our DFT code (about 6% of Si's, and 10% of H's). ", "in_order": [{"state": "the surface before the step", "is": "a minimum", "lengths_Å": {"Ta112–F113": 1.84}, "stiff_vibrations_per_cm": [3735], "bonded_neighbours_Å": {"Ta112": "F113 1.84, F116 1.89, F115 1.90, F114 1.91, O98 1.91, O104 2.29", "F113": "Ta112 1.84"}, "bader_charges_e": {"Ta112": 3.14, "F113": -0.6}, "gap_eV": {"r²SCAN+rVV10": 5.0, "HSE06-D3(BJ)": 6.3}, "band_edges_from_the_vacuum_eV": {"r²SCAN+rVV10": {"highest_filled": -8.42, "lowest_empty": -3.42}, "HSE06-D3(BJ)": {"highest_filled": -9.36, "lowest_empty": -3.06}}, "dipole_e_Å": -0.36}, {"state": "the arriving gas", "is": "a molecule of ZnC₄H₁₀", "lengths_Å": {"C119–Zn117": 1.93}, "bonded_neighbours_Å": {"Zn117": "C119 1.93, C126 1.93", "C119": "H123 1.10, H124 1.10, C118 1.53, Zn117 1.93"}, "bader_charges_e": {"Zn117": 0.74, "C119": -0.27}, "homo_lumo_gap_eV": {"r²SCAN+rVV10": 5.14, "HSE06-D3(BJ)": 5.56}}, {"state": "the adsorbed complex", "is": "a minimum off the path, the lowest that was found with the gas whole, which may lie at another site", "energy_eV": -0.65, "lengths_Å": {"C119–Zn117": 1.94, "Zn117–O86": 3.03, "C119–H111": 2.36}, "bonded_neighbours_Å": {"O86": "Si82 1.62, Si62 1.62", "H111": "O107 0.97", "Zn117": "C126 1.93, C119 1.94", "C119": "H123 1.10, H124 1.10, C118 1.54, Zn117 1.94"}, "bader_charges_e": {"O86": -1.63, "H111": 0.65, "Zn117": 0.77, "C119": -0.29, "sum over the atoms from the gas": 0.03}, "gap_eV": {"r²SCAN+rVV10": 2.33, "HSE06-D3(BJ)": 3.18}, "dipole_e_Å": -0.29}, {"state": "the path's start", "is": "a minimum", "energy_eV": -0.45, "lengths_Å": {"Ta112–C119": 2.5, "Zn117–F113": 2.32, "C119–Zn117": 2.04, "Ta112–F113": 1.97}, "other_bonds_since_the_reactants": "Ta112–H124 formed, and O104–Ta112 parted"}, {"state": "the saddle", "is": "a saddle", "energy_eV": -0.24, "lengths_Å": {"Ta112–C119": 2.24, "Zn117–F113": 1.88, "C119–Zn117": 2.47, "Ta112–F113": 2.1}, "angles_deg": {"Zn117–C119–Ta112": 86, "F113–Ta112–C119": 83, "C119–Zn117–F113": 81, "Ta112–F113–Zn117": 107}, "bonded_neighbours_Å": {"Ta112": "F114 1.86, F116 1.89, F115 1.92, F113 2.10, O98 1.90, C119 2.24", "F113": "Zn117 1.88, Ta112 2.10", "Zn117": "F113 1.88, C126 1.92", "C119": "H123 1.11, H124 1.11, C118 1.53, Ta112 2.24"}, "bader_charges_e": {"Ta112": 3.01, "F113": -0.74, "Zn117": 1.0, "C119": -0.48}, "gap_eV": {"r²SCAN+rVV10": 4.28, "HSE06-D3(BJ)": 5.24}, "dipole_e_Å": -0.1, "other_bonds_since_the_reactants": "O104–Ta112 parted"}, {"state": "the path's end", "is": "a minimum", "energy_eV": -0.44, "lengths_Å": {"Ta112–C119": 2.18, "Zn117–F113": 1.9, "C119–Zn117": 3.24, "Ta112–F113": 2.12}, "bonded_neighbours_Å": {"Ta112": "F114 1.87, F116 1.88, F115 1.95, F113 2.12, O98 1.92, C119 2.18", "F113": "Zn117 1.90, Ta112 2.12", "Zn117": "F113 1.90, C126 1.92, O100 2.12", "C119": "H123 1.10, H124 1.11, C118 1.53, Ta112 2.18"}, "bader_charges_e": {"Ta112": 2.98, "F113": -0.75, "Zn117": 1.03, "C119": -0.34}, "gap_eV": {"r²SCAN+rVV10": 4.21, "HSE06-D3(BJ)": 5.23}, "dipole_e_Å": -0.26, "other_bonds_since_the_reactants": "O100–Zn117 formed, and O104–Ta112 parted"}, {"state": "the surface after the step", "is": "a minimum", "lengths_Å": {"Ta112–C119": 2.11}, "bonded_neighbours_Å": {"Ta112": "F116 1.89, F115 1.90, F114 1.91, O98 1.90, O104 2.47, C119 2.11", "C119": "H123 1.10, H124 1.10, C118 1.53, Ta112 2.11"}, "bader_charges_e": {"Ta112": 2.91, "C119": -0.37}, "gap_eV": {"r²SCAN+rVV10": 4.48, "HSE06-D3(BJ)": 5.55}, "band_edges_from_the_vacuum_eV": {"r²SCAN+rVV10": {"highest_filled": -7.59, "lowest_empty": -3.11}, "HSE06-D3(BJ)": {"highest_filled": -8.29, "lowest_empty": -2.74}}, "dipole_e_Å": 0.03}, {"state": "the leaving gas", "is": "a molecule of ZnC₂H₅F", "lengths_Å": {"Zn117–F113": 1.74}, "stiff_vibrations_per_cm": [1442, 3025, 3068], "bonded_neighbours_Å": {"F113": "Zn117 1.74", "Zn117": "F113 1.74, C126 1.90"}, "bader_charges_e": {"F113": -0.71, "Zn117": 0.97}, "homo_lumo_gap_eV": {"r²SCAN+rVV10": 6.19, "HSE06-D3(BJ)": 6.72}}]}, "structures": {"about": "Positions in Å of the reacting groups and the atoms that hold them, with the vacuum along +z. The slab is periodic in its plane, so two bonded atoms may be printed a cell apart. The minima and saddles are r²SCAN+rVV10's.", "the path's start": "O98 1.22 11.13 13.83; O100 -2.26 14.39 13.83; Ta112 0.80 11.24 15.67; F113 -0.75 12.37 15.23; F114 2.21 10.12 16.21; F115 1.75 12.81 16.04; F116 -0.01 11.04 17.37; Zn117 -2.07 10.50 15.58; C118 -0.81 8.17 16.37; C119 -0.56 9.19 15.24; H120 -0.42 7.19 16.10; H121 -0.34 8.48 17.30; H122 -1.88 8.04 16.57; H123 -1.01 8.85 14.30; H124 0.51 9.10 14.96; C125 -4.62 11.96 15.39; C126 -3.72 11.16 16.33; H127 -4.96 11.36 14.53; H128 -5.51 12.33 15.91; H129 -4.12 12.84 14.98; H130 -3.43 11.78 17.19; H131 -4.27 10.30 16.74", "the saddle": "O98 1.37 11.12 13.80; O100 -2.21 14.31 13.91; Ta112 1.21 11.22 15.70; F113 -0.41 12.52 15.35; F114 2.59 10.03 16.07; F115 2.03 12.95 15.77; F116 0.68 11.34 17.51; Zn117 -1.98 11.53 15.66; C118 -0.84 8.94 16.80; C119 -0.39 9.65 15.52; H120 -1.38 8.01 16.57; H121 0.01 8.70 17.43; H122 -1.51 9.56 17.41; H123 -1.20 9.69 14.77; H124 0.32 8.99 14.98; C125 -4.84 12.02 15.58; C126 -3.76 11.26 16.33; H127 -4.96 11.67 14.55; H128 -5.80 11.90 16.10; H129 -4.65 13.10 15.53; H130 -3.73 11.55 17.38; H131 -3.94 10.18 16.29", "the path's end": "O98 1.32 11.20 13.78; O100 -1.97 14.09 13.99; Ta112 1.41 11.31 15.70; F113 -0.25 12.64 15.65; F114 2.79 10.06 15.78; F115 2.16 13.11 15.55; F116 1.39 11.45 17.57; Zn117 -2.13 12.54 15.42; C118 -0.93 9.67 17.13; C119 -0.26 9.92 15.78; H120 -1.73 8.93 17.06; H121 -0.20 9.32 17.87; H122 -1.36 10.59 17.54; H123 -1.02 10.14 15.01; H124 0.22 8.99 15.42; C125 -5.03 12.09 15.55; C126 -3.70 11.71 16.18; H127 -5.10 11.76 14.51; H128 -5.85 11.61 16.12; H129 -5.21 13.17 15.57; H130 -3.68 11.95 17.25; H131 -3.53 10.63 16.10"}, "run_times": ["search for the lowest product with the learned potential PET-MAD and D3(BJ), 2 runs (118 to 131 atoms): 524 to 775 s each on 16 vCPUs (AMD EPYC).", "first guesses at the step's saddles with the learned potential PET-MAD and D3(BJ), 2 runs (118 to 131 atoms): 335 to 870 s each on 16 vCPUs (AMD EPYC, Intel Xeon).", "relaxations with a learned potential, and not DFT, 3 runs (116 to 131 atoms): 20 to 49 s each on one shared H100.", "checks of the proposed structures with the learned potential PET-MAD and D3(BJ), 3 runs (118 to 131 atoms): 32 to 450 s each on 8 vCPUs (AMD EPYC, Intel Xeon).", "search for the step's paths with the learned potential PET-MAD and D3(BJ) (131 atoms): 6,526 s on 16 vCPUs (AMD EPYC).", "searches for saddles and their ends with a learned potential, and not DFT, 3 runs (131 atoms): 51 to 372 s each on one shared H100.", "single points of a molecule or a capped cluster in HSE06-D3(BJ), ωB97M-V, r²SCAN+rVV10, in a triple-zeta basis, in PySCF, 5 runs (19 to 34 atoms): 210 to 779 s each on 16 vCPUs (AMD EPYC, Intel Xeon).", "single points of a molecule or a capped cluster in HSE06-D3(BJ), ωB97M-V, r²SCAN+rVV10, in a triple-zeta basis, in PySCF, 2 runs (9 to 15 atoms): 41 to 85 s each on 8 vCPUs (AMD EPYC, Intel Xeon)."]}